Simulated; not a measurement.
{"title": "Selective deposition: a molecule's loss from a full layer of SiMe₂(NMe₂)₂ [bis(dimethylamino)dimethylsilane] on bare Co(0001), by H₂ [hydrogen]", "notation": "A star marks what is bound to the surface. Where an atom or a bond is called the face's, it may be the layer's.", "scope": "Only a few sorts of loss were searched, and “the by-product” is whatever leaves the layer. The co-reactant has to react within the layer. Any that splits elsewhere on the metal and diffuses in is left out. No other isomer of what leaves was searched.", "series": [{"series": "Selective deposition: a molecule's loss from a layer of SiMe₂(NMe₂)₂ [bis(dimethylamino)dimethylsilane] on each surface, by H₂ [hydrogen]", "what_changes": "the surface"}, {"series": "Selective deposition: a molecule's loss from a layer of each inhibitor on bare Co(0001), by H₂ [hydrogen]", "what_changes": "the inhibitor"}, {"series": "Selective deposition: a molecule's loss from a layer of SiMe₂(NMe₂)₂ [bis(dimethylamino)dimethylsilane] on bare Co(0001), by each co-reactant", "what_changes": "the co-reactant"}], "method": {"slab": "The slab was cut from the bulk crystal, with 4 atomic layers. The lowest 2 are held at the bulk's places. Its pattern was then repeated in a wider cell. It carries a layer of SiC₆H₁₇N₂ from SiMe₂(NMe₂)₂, held by C–Co and N–Co bonds (SiMe₂(NMe₂)₂ → SiC₆H₁₇N₂* + ½ H₂), with 1 in the cell, or 0.7 per nm². Learned potentials proposed that packing, and it's full by our own criterion. For each sort of loss up to three molecules were tried, from the half that the potential finds better held (or the nearest pairs, for a disulfide), and the easiest is given. A weaker one may go sooner, and the last ones later. For this record DFT relaxed all but the 56 held atoms of the slab's 138 (Co₁₁₂SiC₆H₁₇N₂), in a periodic cell of 13.03 by 13.03 Å at 120° (1.47 nm²) that is 27.5 Å high.", "dft": "Plane-wave PAW DFT in our DFT code, with a cutoff of 510 eV (around which the plane waves fade out), a 2×2 mesh of k-points shifted from Γ by 0.5 and 0.5 of a step, Gaussian smearing of 0.2 eV and a dipole correction. Each gas is one molecule in a box, at the same cutoff. Structures were converged on r²SCAN+rVV10's own forces, to 0.03 eV/Å unless a doubt says otherwise, by our optimiser, in which a learned potential only chooses the next point. Each energy is then a single point with a search for lower electronic states, magnetic ones included. That search keeps the slab's magnetic order.", "search_for_poses": "The bound state is the lowest unreacted one that the searches for reactions met, so only places near the reacting sites were tried.", "search_for_reactions": "The sorts of reaction were chosen by rule, from the molecule's groups and the face's sites. Each was searched with the potential PET-OMat (PET-OMat-S 1.0, learned from PBE with spin), with D3(BJ) added, from many docked starts at a few sites of each kind, by climbing from half-made bonds and by driving them. DFT followed the likeliest paths of the likeliest sorts, going by their tops and by how firmly their products are held. A product is its own path's, and a lower one may lie at another site. A saddle has a negative curvature in DFT, and was followed down on both sides. No barrier was searched for between the gas, the bound state and a path's own start. A lower path, or another reaction altogether, may exist.", "states": "All of these are r²SCAN+rVV10's, unless a key names another method. An atom's number is its place in the cell, and a bonded neighbour is any atom within about 1.3 times the sum of the covalent radii, which at a saddle can be a mere contact. Energies count from the surface before the step, with any arriving gas far away. An imaginary wavenumber is from DFT's curvature along a direction that the optimiser's model gave, so its size is a lower limit. Atoms' moments are Hirshfeld's. Where a molecule has no bound empty level, its LUMO is a state of its box. A d band's centre is taken from 10 eV below the Fermi level to 5 eV above. The dipole is the whole cell's, and is positive where its positive end is on top. Lists of vibrations hold the other atoms still, and so can give a smaller imaginary one. Positions are those of the molecule and the atoms that hold it, with the vacuum along +z."}, "known_errors": ["This method's transition states missed our check against measurements: r²SCAN+rVV10 put 18 of 19, mostly of small molecules on silicon and metals, lower against the gas than experiments do, and was off by 0.38 eV on average (76% of their mean size, or 3.7 decades in a rate at 250 °C), and rev-vdW-DF2 by 0.30 eV (59%). A second check judged r²SCAN+rVV10's mean errors by pass marks that we fixed beforehand. Its measurements are mostly of small molecules, and its desorptions mostly of weakly bound ones, near 200 K. The 55 free-energy barriers to desorption from metals were 22% off, mostly too high, which passes, but is no better than guessing one value for all (rev-vdW-DF2 was 30% off, mostly too low, and misses). Without Au and Ag r²SCAN+rVV10's error is 32%, which would miss. The 31 on bare oxides and graphite were 18% off, which passes (rev-vdW-DF2 was 29% off, and misses). The 20 prefactors of desorption were 1.5 decades off, mostly too high, which only just passes, but is no better than guessing one value for all. The 16 free-energy barriers to a first reaction on metals were 26% off, mostly too low, which misses (rev-vdW-DF2 was 26% off, mostly too low, and misses). The 14 free-energy barriers to a layer's decomposition on metals were 51% off, mostly too high, which misses, and is no better than guessing one value for all (rev-vdW-DF2 was 50% off, and misses). The worst was four times too high, in a perfect layer that left its fragments no free site, and 3 more layers gave no value. The 10 chances that a precursor reacts at a collision were 4.2 decades off, too high in 8, which misses, and is no better than guessing one value for all (rev-vdW-DF2 was 4.0 decades off, too high in 8, and misses). About half of those references are our estimates from the dose that saturates a face, whereas the calculation is for its best site. The 12 chances that H₂ or CH₄ reacts at a collision with a metal were 1.6 decades off, too high in 12, which passes (rev-vdW-DF2 was 1.0 decades off, too high in 10, and passes). The 43 full layers' densities were 27% off, which misses. On metals the outcome was right for 42 of 43 molecules that react on heating, and 18 of 27 that leave whole, which misses. Another 5 of its slowest cases hadn't ended. No rate was checked for a precursor of Mo, Ru or Hf, on a native oxide, or for any precursor on a layer.", "Four cases with cobalt's spin, three of them on its oxide, were repeated in VASP as r²SCAN+rVV10 single points. Of their 14 energies, 12 agree within 0.03 eV (by 1% of their mean size, on average). The other two are 0.4 and 1.1 eV higher in VASP (32% and 24%), which kept another spin in the first, and probably another electronic state in the second. Two repeats on the metal didn't finish.", "Outside the rates, energies are electronic ones, extrapolated to no smearing, with no zero-point, thermal or entropy terms and no spin–orbit coupling. They hold for this slab and coverage, and the slab's size wasn't varied for this case.", "The layer is one small, perfect patch, and its neighbours' rearranging adds noise to every energy. A molecule beside a gap, a step or an earlier loss may go much sooner. One that has made further bonds to the face or to its neighbours, which this layer leaves out, may go much later.", "These are calculated steps on ideal slabs, and no forecast of whether or where a film grows, even where the methods agree. A rule that we built on such steps called 22 of 50 published cases of selective deposition rightly (44%), where always saying “no selectivity” gets 25."], "doubts": ["Some of these results are doubtful; see the notes after them."], "reactions": [{"sort": "the group's replacement by the co-reactant", "equation": "C₆H₁₇N₂Si* + H₂ → SiMe₂(NMe₂)₂ + H*", "reacting_bonds": {"where_the_path's_search_began": "at a Co atom bonded to one C and nine Co, for the first molecule that was tried", "bonds_to_form": ["H140–C118"], "bonds_to_break": ["H139–H140"], "pairs_that_the_search_drew_together": ["H139–Co89"], "bonds_free_to_break_or_stay": ["C118–Co89", "N122–Co111", "N131–Co112"]}, "outcome": "Two saddles were found on the path.", "doubts": ["Some of these results are doubtful; see the notes after them."], "values": [{"quantity": "barrier, from the bound molecule to the highest saddle"}, {"quantity": "energy of the highest saddle, from the reactants apart", "eV": {"optB88-vdW": 0.4, "rev-vdW-DF2": 0.34, "RPBE": 0.24}}, {"quantity": "reaction energy with all the products on the surface, from the reactants apart", "eV": {"r²SCAN+rVV10": -0.99, "optB88-vdW": -0.89, "rev-vdW-DF2": -0.84, "RPBE": -0.87}}, {"quantity": "reaction energy with the by-product in the gas, from the reactants apart", "eV": {"r²SCAN+rVV10": 0.54, "optB88-vdW": 0.42, "rev-vdW-DF2": 0.36, "RPBE": -1.85}}, {"quantity": "desorption energy of the by-product, which includes the surface's relaxation afterwards, with no barrier searched for"}], "notes": ["Where two minima follow each other on the path, the saddle between them wasn't located. They can differ in conformation or in bonding."], "states": [{"state": "the path's start", "is": "a minimum", "energy_eV": 0.31, "lengths_Å": {"H140–C118": 2.78, "H139–H140": 0.88, "H139–Co89": 3.32, "C118–Co89": 2.09, "N122–Co111": 3.98, "N131–Co112": 3.73}, "other_bonds_since_the_reactants": "Co93–H139 and Co93–H140 formed"}, {"state": "saddle 1", "is": "a saddle", "lengths_Å": {"H140–C118": 2.83, "H139–H140": 1.18, "H139–Co89": 3.27, "C118–Co89": 2.09, "N122–Co111": 4.02, "N131–Co112": 3.7}, "angles_deg": {"H139–H140–C118": 94, "Co89–C118–H140": 63}, "imaginary_wavenumber_per_cm": 875, "bonded_neighbours_Å": {"Co89": "C118 2.09, 9 Co at 2.46 to 2.53", "Co111": "9 Co at 2.38 to 2.48", "Co112": "9 Co at 2.38 to 2.49", "C118": "H119 1.13, H120 1.13, Si113 1.91, Co89 2.09, Co90 2.20, Co94 2.25", "N122": "C123 1.44, C121 1.45, Si113 1.72", "N131": "C130 1.44, C132 1.45, Si113 1.73", "H139": "Co93 1.53", "H140": "Co93 1.51"}, "bader_charges_e": {"Co89": 0.18, "Co111": -0.02, "Co112": 0.05, "C118": -1.11, "N122": -1.54, "N131": -1.54, "H139": -0.13, "H140": -0.06}, "moments_muB": {"cell": 199.98, "Co89": 1.8, "Co111": 1.82, "Co112": 1.85, "C118": 0.03, "N122": 0.0, "N131": -0.01, "H139": -0.02, "H140": -0.03}, "work_function_eV": 4.17, "dipole_e_Å": 0.8, "other_bonds_since_the_reactants": "Co93–H139 and Co93–H140 formed"}, {"state": "intermediate 1", "is": "a minimum", "energy_eV": -0.57, "lengths_Å": {"H139–H140": 2.84, "H139–Co89": 3.9, "C118–Co89": 2.1, "N122–Co111": 4.08, "N131–Co112": 3.72}, "bonded_neighbours_Å": {"Co89": "H140 1.75, C118 2.10, 9 Co at 2.47 to 2.51", "Co111": "9 Co at 2.38 to 2.48", "Co112": "H140 1.71, 9 Co at 2.40 to 2.50", "C118": "H119 1.13, H120 1.13, Si113 1.92, Co89 2.10, Co90 2.17, Co94 2.25", "N122": "C123 1.44, C121 1.45, Si113 1.72", "N131": "C130 1.44, C132 1.45, Si113 1.72", "H139": "Co98 1.73, Co97 1.73, Co93 1.74", "H140": "Co112 1.71, Co93 1.71, Co89 1.75"}, "bader_charges_e": {"Co89": 0.23, "Co111": -0.01, "Co112": 0.09, "C118": -1.1, "N122": -1.54, "N131": -1.54, "H139": -0.35, "H140": -0.33}, "moments_muB": {"cell": 200.4, "Co89": 1.72, "Co111": 1.83, "Co112": 1.76, "C118": 0.03, "N122": 0.0, "N131": 0.0, "H139": -0.01, "H140": 0.0}, "work_function_eV": 4.31, "dipole_e_Å": 0.69, "other_bonds_since_the_reactants": "Co89–H140, Co93–H139, Co93–H140, Co97–H139, Co98–H139 and Co112–H140 formed"}, {"state": "intermediate 2", "is": "a minimum", "energy_eV": -0.48, "lengths_Å": {"H140–C118": 2.34, "H139–H140": 2.42, "C118–Co89": 2.06, "N122–Co111": 2.22, "N131–Co112": 2.29}, "other_bonds_since_the_reactants": "Co89–H140, Co93–H139, Co93–H140, Co94–H139, Co98–H139 and Co112–H140 formed"}, {"state": "saddle 2", "is": "a saddle", "energy_eV": -0.03, "lengths_Å": {"H140–C118": 1.55, "H139–H140": 2.24, "C118–Co89": 2.18, "N122–Co111": 2.24, "N131–Co112": 2.27}, "angles_deg": {"H139–H140–C118": 107, "Co89–C118–H140": 46}, "imaginary_wavenumber_per_cm": 960, "bonded_neighbours_Å": {"Co89": "H140 1.56, C118 2.18, 9 Co at 2.44 to 2.57", "Co111": "N122 2.24, 9 Co at 2.45 to 2.57", "Co112": "N131 2.27, 9 Co at 2.45 to 2.57", "C118": "H119 1.09, H120 1.09, Si113 1.83, Co89 2.18", "N122": "C121 1.48, C123 1.48, Si113 1.78, Co111 2.24", "N131": "C130 1.48, C132 1.49, Si113 1.79, Co112 2.27", "H139": "Co98 1.69, Co93 1.77, Co94 1.80", "H140": "Co89 1.56"}, "bader_charges_e": {"Co89": 0.09, "Co111": 0.14, "Co112": 0.19, "C118": -1.0, "N122": -1.45, "N131": -1.45, "H139": -0.37, "H140": -0.1}, "moments_muB": {"cell": 199.97, "Co89": 1.47, "Co111": 1.81, "Co112": 1.84, "C118": -0.07, "N122": 0.01, "N131": 0.02, "H139": 0.0, "H140": -0.03}, "work_function_eV": 3.67, "dipole_e_Å": 1.2, "other_bonds_since_the_reactants": "Co93–H139, Co94–H139 and Co98–H139 formed"}, {"state": "the path's end", "is": "a minimum", "energy_eV": -0.99, "lengths_Å": {"H140–C118": 1.1, "H139–H140": 2.96, "H139–Co89": 3.06, "C118–Co89": 3.29, "N122–Co111": 2.24, "N131–Co112": 2.25}, "bonded_neighbours_Å": {"Co89": "9 Co at 2.36 to 2.51", "Co111": "N122 2.24, 9 Co at 2.47 to 2.56", "Co112": "N131 2.25, 9 Co at 2.47 to 2.54", "C118": "H120 1.09, H119 1.09, H140 1.10, Si113 1.85", "N122": "C121 1.48, C123 1.49, Si113 1.79, Co111 2.24", "N131": "C130 1.48, C132 1.48, Si113 1.79, Co112 2.25", "H139": "Co98 1.75, Co94 1.76, Co93 1.76", "H140": "C118 1.10"}, "bader_charges_e": {"Co89": -0.02, "Co111": 0.14, "Co112": 0.14, "C118": -0.81, "N122": -1.44, "N131": -1.45, "H140": 0.03}, "moments_muB": {"cell": 200.16, "Co89": 1.83, "Co111": 1.79, "Co112": 1.8, "C118": -0.01, "N122": 0.01, "N131": 0.01, "H139": 0.0, "H140": -0.01}, "work_function_eV": 3.62, "dipole_e_Å": 1.24, "other_bonds_since_the_reactants": "Co93–H139, Co94–H139 and Co98–H139 formed, and Co89–Si113 parted"}, {"state": "the surface after the step", "is": "a minimum", "lengths_Å": {"H139–Co89": 3.05}, "bonded_neighbours_Å": {"Co89": "9 Co at 2.38 to 2.48", "Co111": "9 Co at 2.39 to 2.47", "Co112": "9 Co at 2.39 to 2.47", "H139": "Co93 1.75, Co98 1.75, Co94 1.75"}, "bader_charges_e": {"Co89": -0.01, "Co111": -0.02, "Co112": -0.02, "H139": -0.36}, "moments_muB": {"cell": 200.21, "Co89": 1.82, "Co111": 1.8, "Co112": 1.81, "H139": 0.0}, "work_function_eV": 5.09, "cell's_moment_by_method_muB": {"r²SCAN+rVV10": 200.2, "rev-vdW-DF2": 185.9, "optB88-vdW": 185.2, "RPBE": 187.8}, "dipole_e_Å": 0.05, "other_bonds_since_the_reactants": "Co93–H139, Co94–H139 and Co98–H139 formed"}, {"state": "the leaving gas", "is": "a molecule of SiC₆H₁₈N₂", "lengths_Å": {"H140–C118": 1.09}, "bonded_neighbours_Å": {"C118": "H120 1.09, H140 1.09, H119 1.09, Si113 1.87", "N122": "C121 1.45, C123 1.45, Si113 1.72", "N131": "C132 1.45, C130 1.45, Si113 1.72", "H140": "C118 1.09"}, "bader_charges_e": {"C118": -0.73, "N122": -1.53, "N131": -1.53, "H140": 0.0}, "homo_lumo_gap_eV": {"r²SCAN+rVV10": 4.69}}], "vibrations_at_its_top": {"method": "r²SCAN+rVV10, harmonic, with imaginary wavenumbers written as negative", "moving_atoms": "C6H19N2Si", "zero_point_energy_less_the_reactants_eV": -0.05, "wavenumbers_per_cm": [3115, 3098, 3095, 3089, 3083, 3012, 3003, 2997, 2996, 2974, 2973, 2955, 2953, 2920, 2732, 2714, 2639, 1937, 1777, 1513, 1512, 1488, 1485, 1478, 1476, 1463, 1455, 1453, 1449, 1446, 1442, 1422, 1412, 1306, 1305, 1292, 1270, 1198, 1185, 1158, 1150, 1113, 1101, 1087, 1082, 1079, 1011, 1004, 996, 790, 778, 725, 682, 669, 592, 580, 441, 423, 394, 371, 348, 342, 325, 307, 298, 282, 243, 227, 223, 219, 209, 202, 182, 155, 144, 120, 98, 97, 85, 70, 46, 29, 27, -874]}, "positions_Å": {"saddle 1": "Co89 -0.93 2.72 12.13; Co90 -0.47 5.13 12.03; Co93 0.96 1.04 12.03; Co94 1.42 3.52 12.04; Co111 -3.25 1.89 11.98; Co112 -1.39 0.27 12.00; Si113 -0.65 2.96 15.34; C114 0.49 3.68 16.63; H115 0.34 4.76 16.68; H116 0.28 3.27 17.62; H117 1.55 3.52 16.42; C118 -0.07 3.78 13.72; H119 -0.27 4.86 13.97; H120 1.04 3.71 13.92; C121 -3.00 2.75 16.75; N122 -2.31 3.33 15.61; C123 -2.96 4.53 15.15; H124 -4.01 2.43 16.46; H125 -2.47 1.88 17.12; H126 -3.10 3.47 17.57; H127 -4.00 4.33 14.87; H128 -2.46 4.95 14.27; H129 -2.98 5.33 15.92; C130 -1.58 0.35 15.05; N131 -0.53 1.24 15.47; C132 0.59 0.53 16.07; H133 -1.25 -0.31 14.21; H134 -2.46 0.90 14.72; H135 -1.88 -0.34 15.86; H136 1.40 1.22 16.30; H137 0.97 -0.23 15.39; H138 0.29 0.03 17.00; H139 1.73 1.24 13.34; H140 0.58 1.03 13.49", "the surface after the step": "Co89 -0.94 2.69 11.99; Co93 0.93 1.07 12.03; Co94 1.40 3.50 12.03; Co98 3.27 1.89 12.03; Co111 -3.26 1.88 11.99; Co112 -1.39 0.27 11.98; H139 1.86 2.15 13.05"}, "notes_on_the_results": {"doubts": ["The path's start lies 0.45 eV above the adsorbed complex. No path up to it was converged, so a higher saddle may lie there."]}}], "notes_on_the_results": {"doubts": ["The face has rearranged under the bound molecule, in that 2 of its Co–N bonds parted. The binding includes that, and no barrier to it was searched for."]}, "run_times": ["r²SCAN+rVV10 relaxation in our DFT code, with the learned potential PET-OMat choosing the steps, 7 runs (113 to 140 atoms): 899 to 1,713 s each on 32 vCPUs (AMD EPYC, Intel Xeon).", "r²SCAN+rVV10 single point in our DFT code, with a search for lower electronic states, 13 runs (113 to 140 atoms): 356 to 808 s each on 32 vCPUs (AMD EPYC, Intel Xeon).", "r²SCAN+rVV10 relaxation of a molecule in our DFT code, with the learned potential PET-MAD choosing the steps, 2 runs (2 to 27 atoms): 15 to 215 s each on 8 vCPUs (AMD EPYC, Intel Xeon).", "r²SCAN+rVV10 single point of a molecule in our DFT code, with a search for lower electronic states, 2 runs (2 to 27 atoms): 15 to 109 s each on 8 vCPUs (AMD EPYC, Intel Xeon).", "search for the step's paths with the learned potential PET-OMat and D3(BJ) (140 atoms): 4,738 s on 32 vCPUs (AMD EPYC).", "r²SCAN+rVV10 search for saddles and their ends in our DFT code, with the learned potential PET-OMat choosing the steps (140 atoms): 5,691 s on 32 vCPUs (AMD EPYC).", "anneals by molecular dynamics, and relaxations with a learned potential, and not DFT (113 atoms): 63 s on one shared H100.", "rev-vdW-DF2 single point of a molecule in our DFT code, with a search for lower electronic states, 2 runs (2 to 27 atoms): 9 to 73 s each on 8 vCPUs (AMD EPYC, Intel Xeon).", "optB88-vdW single point of a molecule in our DFT code, with a search for lower electronic states, 2 runs (2 to 27 atoms): 10 to 84 s each on 8 vCPUs (AMD EPYC, Intel Xeon).", "RPBE single point of a molecule in our DFT code, with a search for lower electronic states, 2 runs (2 to 27 atoms): 5 to 53 s each on 8 vCPUs (AMD EPYC, Intel Xeon).", "rev-vdW-DF2 single point in our DFT code, with a search for lower electronic states (138 atoms): 244 s on 32 vCPUs (AMD EPYC).", "optB88-vdW single point in our DFT code, with a search for lower electronic states (138 atoms): 260 s on 32 vCPUs (AMD EPYC).", "RPBE single point in our DFT code, with a search for lower electronic states (138 atoms): 408 s on 32 vCPUs (Intel Xeon).", "rev-vdW-DF2 single points on 6 structures in our DFT code, with a search for lower electronic states (140 atoms): 4,904 s on 32 vCPUs (Intel Xeon).", "optB88-vdW single points on 6 structures in our DFT code, with a search for lower electronic states (140 atoms): 3,724 s on 32 vCPUs (Intel Xeon).", "RPBE single points on 6 structures in our DFT code, with a search for lower electronic states (140 atoms): 1,449 s on 32 vCPUs (AMD EPYC).", "r²SCAN+rVV10 force constants by finite differences in our DFT code, 8 runs (113 to 140 atoms): 579 to 14,103 s each on 32 vCPUs (AMD EPYC, Intel Xeon).", "r²SCAN+rVV10 force constants by finite differences in our DFT code, 2 runs (2 to 27 atoms): 29 to 4,811 s each on 8 vCPUs (AMD EPYC, Intel Xeon)."]}